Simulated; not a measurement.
{"formula": "KAl2(PO4)2(OH)·4H2O", "space_group": "Pba2", "property": "piezoelectric response", "method": {"name": "r²SCAN+rVV10, from the Berry phases and stresses of strained cells, the Born charges and the vibrations at Γ, at 0 K, with the response to a field in r²SCAN", "program": "dft", "known_error": "In our tests of r²SCAN on three crystals like wurtzite, d₃₃ was 2 to 20% from the measured one, and a soft crystal's coefficients, or those whose electrons' and atoms' parts largely cancel, can be much further off."}, "notes": ["The H nuclei's zero-point motion is left out, and can change the response greatly where a hydrogen bond is short or a group of atoms turns easily.", "The coefficients are the independent ones of one domain, in Voigt's notation, with x along a and y in the plane of a and b. e is for a held strain, and d for a free crystal. Both change sign in the inverted crystal.", "The remaining notes are on the crystal's structure and ground state.", "The gap in r²SCAN+rVV10 is typically 20 to 30% too narrow, by our tests."], "values": {"largest_longitudinal_e_C_per_m2": 0.9, "largest_longitudinal_d_pC_per_N": 10.8, "largest_shear_d_pC_per_N": 23.9, "size_of_hydrostatic_d_pC_per_N": 7.9, "largest_longitudinal_g_mV_m_per_N": 175, "largest_thickness_coupling_k2_percent": 13.2, "largest_shear_thickness_coupling_k2_percent": 21.9, "largest_clamped_film_e31f_C_per_m2": 0.56, "largest_harvesting_figure_GPa": 4.7, "e_C_per_m2": {"e15": -0.5, "e24": -0.79, "e31": -0.23, "e32": -0.18, "e33": -0.75}, "d_pC_per_N": {"d15": -13.7, "d24": -23.9, "d31": -1.4, "d32": 1.5, "d33": -8.0}, "elastic_constants_GPa": {"C11": 116, "C12": 55.3, "C13": 17.7, "C22": 134, "C23": 37.8, "C33": 97.6, "C44": 33.2, "C55": 36.6, "C66": 56.6}}, "structure": {"cell": {"a": 9.239, "b": 9.784, "c": 5.455}, "sites": [["K", "2a", 0, 0, -0.0121], ["Al", "4c", 0.143, 0.3916, 0.0412], ["H", "2b", 0, 0.5, 0.3631], ["H", "4c", 0.0153, 0.7354, 0.3512], ["H", "4c", 0.1501, 0.2217, 0.3891], ["H", "4c", 0.2091, 0.8759, 0.4342], ["H", "4c", 0.2381, 0.5325, 0.4114], ["P", "4c", 0.1466, 0.6744, 0.7867], ["O", "2b", 0, 0.5, 0.1868], ["O", "4c", 0.0195, 0.3294, 0.8025], ["O", "4c", 0.0753, 0.2425, 0.2644], ["O", "4c", 0.1854, 0.7045, 0.5169], ["O", "4c", 0.2141, 0.5361, 0.8564], ["O", "4c", 0.202, 0.7867, 0.9573], ["O", "4c", 0.2288, 0.9519, 0.3199]], "relaxed_in": "r²SCAN+rVV10", "starting_structure": "a calculated one from the Materials Project"}, "ground_state": {"method": "r²SCAN+rVV10", "program": "dft", "energy_above_hull_meV_per_atom": 0, "magnetic_order": "none"}, "notes_on_the_results": {"notes": ["The longitudinal e is largest in size along (x, y, z) = (0.00, 0.65, 0.76), at −0.90 C/m². Of that, −0.11 comes from the electrons with the atoms held, and −0.79 from the atoms' shifts.", "A plate's most nearly longitudinal thickness vibration has a coupling k² of up to 13.2%, with the plate's normal along (x, y, z) = (0.00, 0.45, 0.89). Along it, the static permittivity with the cell held is 5.3, and the stiffness against stretching is 101 GPa. A shear thickness vibration's k² is up to 21.9%, with the normal along b. Its motion is along (x, y, z) = (0.00, 0.00, 1.00), with an e of 0.79 C/m² in size and a stiffness at zero field of 33.2 GPa. The static permittivity along that normal is 7.6.", "In a film that its substrate holds in the plane, the transverse coefficient e₃₁,f, which is the charge on its faces for a stretch in the plane, is up to 0.56 C/m² in size, with the film's normal along (x, y, z) = (0.00, 0.78, 0.62). With that normal, e₃₁,f is +0.56 C/m² for a stretch along (x, y, z) = (0.00, −0.62, 0.78), against +0.01 for one across that. Of the +0.56, +0.09 comes from the electrons with the atoms held, and +0.47 from the atoms' shifts. The harvesting figure e₃₁,f²/ε is up to 4.7 GPa, with the normal along (x, y, z) = (0.00, 0.74, 0.67), where the film's relative permittivity is 7.4.", "In size, the largest longitudinal d is 10.8 pC/N, along (x, y, z) = (0.00, 0.69, 0.72). The largest voltage coefficient g of a plate with electrodes on its faces, which is d over the free crystal's permittivity, both along its normal, is 175 mV m/N, along (x, y, z) = (0.00, 0.45, 0.89). The largest shear coefficient of any cut is 23.9 pC/N in size, with the field along b, and the shear in a plane that contains the field. The hydrostatic coefficient, which is the polarisation that an equal pressure on all sides gives, is 7.9 pC/N in size. For a field along the polar axis, in whichever sense gives the larger result, the least of the three principal strain coefficients is −1.5 pC/N."]}, "run_times": {"this_property": ["r²SCAN+rVV10 finite-difference Γ-point phonons with their ground state (54 atoms, 24 k-points): 17 min on 16 vCPUs (Intel Xeon).", "r²SCAN DFPT permittivity and Born charges with their ground state (54 atoms, 24 k-points, further k-points of its own for the field's response): 24 s on 16 vCPUs (AMD EPYC).", "r²SCAN+rVV10 single point with Berry-phase polarisation, 7 runs (54 atoms, 45 k-points): 16 to 39 s each on 16 vCPUs (Intel Xeon), summing to 3.1 min.", "Together these used 5.5 vCPU-hours."]}}